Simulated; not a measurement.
{"formula": "BaAl2P2", "space_group": "P2_1/c", "property": "band gap under pressure", "method": {"name": "r²SCAN, from cells of slightly less and more volume with the shape and atoms relaxed, at 0 K", "program": "dft", "known_error": "In our tests of r²SCAN on nine mostly stiff crystals without moments, the gap's dE/d ln V was on average 1.0 eV from the measured one and its dE/dP 7 meV per GPa, though a soft crystal's error per GPa can be many times that."}, "notes": ["The remaining notes are on the crystal's structure and ground state.", "The gap in r²SCAN is typically 20 to 30% too narrow, by our tests."], "caution": "Some of these results are doubtful; see the notes after them.", "values": {"gap_slope_with_pressure_meV_per_GPa": 16.1, "gap_slope_with_log_volume_eV": -0.78, "least_direct_gap_slope_with_log_volume_eV": -0.9, "hydrostatic_bulk_modulus_GPa": 48.6}, "structure": {"cell": {"a": 7.476, "b": 9.712, "c": 7.412, "beta": 115.18}, "sites": [["Ba", "4e", 0.0818, 0.0985, 0.2741], ["Al", "4e", 0.4373, 0.7131, 0.8788], ["Al", "4e", 0.4428, 0.0057, 0.769], ["P", "4e", 0.2388, 0.6797, 0.0613], ["P", "4e", 0.298, 0.1179, 0.9655]], "relaxed_in": "r²SCAN", "starting_structure": "a guess, made by putting other elements into another crystal's structure, and relaxing or resizing it with learned potentials"}, "ground_state": {"method": "r²SCAN", "program": "dft", "energy_above_hull_meV_per_atom": 19, "band_gap_eV": 1.3, "magnetic_order": "none"}, "notes_on_the_results": {"notes": ["With 2% less and more volume (steps of 0.02 in ln V), and the shape and atoms relaxed, the pressure changes by +1.01 and −0.93 GPa, which is a bulk modulus of 48.6 GPa. Each 1% of volume changes a by 0.36%, b by 0.39% and c by 0.22%, and the angles too.", "The r²SCAN gap changes by +15 meV when squeezed and by −16 meV when stretched, so dE/d ln V is −0.78 eV and dE/dP is 16.1 meV per GPa.", "The least direct gap changes by +18 meV when squeezed and by −18 meV when stretched, so its dE/d ln V is −0.90 eV and its dE/dP is 18.5 meV per GPa.", "A slope of under 1 eV in the volume is within the method's error, so even its sign is unsure.", "The remaining notes are on the crystal's structure and ground state.", "Learned potentials relaxed some other structures of this formula and put them higher, and DFT didn't calculate them, so one may still be lower."]}, "run_times": {"this_property": ["r²SCAN relaxation in a fixed cell, 7 runs (20 atoms, 90 k-points): from 7 s (1 step) to 28 s (6 steps) on 16 vCPUs (AMD EPYC), summing to 2.4 min.", "r²SCAN single point with band energies, 3 runs (20 atoms, 3×3×3 k-mesh, bands at 43 k-points): 9 to 11 s each on 16 vCPUs (AMD EPYC), summing to 31 s.", "Together these used 46 vCPU-minutes."]}}